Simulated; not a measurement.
{"formula": "Na6SnO5", "space_group": "I4mm", "property": "effective masses", "method": {"name": "r²SCAN without spin–orbit coupling or phonons, as the bare bands' conductivity masses, averaged over each edge's carriers at 300 K", "program": "The DFT code and BoltzTraP2 26.3.1", "known_error": "We have no test on bands as narrow as its holes', whose masses depend strongly on the functional, and whose real carriers often hop as small polarons, while in our tests the electrons' masses of 12 semiconductors were 8% off HSE06's."}, "notes": ["A carrier's mass is the harmonic mean over directions.", "The distance to the next band is the least at one k-point, among the states within 0.1 eV of the edge.", "The remaining notes are on the crystal's structure and ground state.", "The gap of an oxide of Zn, Cd, In or tetravalent Sn in r²SCAN is often half the real one."], "values": {"electron_mass_mₑ": 0.37, "electron_density_of_states_mass_mₑ": 0.36, "effective_density_of_conduction_states_at_300_K_per_cm3": 5.4e+18, "conduction_bottom_at": "Γ", "distance_to_the_next_conduction_band_eV": 3.88, "hole_mass_mₑ": 4.2, "hole_masses_by_direction_mₑ": {"in the ab plane": 3.3, "along c": 9.6}, "hole_density_of_states_mass_mₑ": 4.1, "effective_density_of_valence_states_at_300_K_per_cm3": 2.1e+20, "valence_top_at": "Γ", "distance_to_the_next_valence_band_eV": 0.4}, "structure": {"cell": {"a": 7.58, "c": 5.452}, "sites": [["Na", "4b", 0, 0.5, 0], ["Na", "8c", 0.1988, 0.1988, 0.1088], ["Sn", "2a", 0, 0, 0.6665], ["O", "2a", 0, 0, 0.2992], ["O", "8d", 0.2648, 0, 0.7621]], "relaxed_in": "r²SCAN", "starting_structure": "a calculated one, made by putting other elements into a structure from the Materials Project or the Crystallography Open Database and relaxing it with the learned potential PET-OMat"}, "ground_state": {"method": "r²SCAN", "program": "dft", "energy_above_hull_meV_per_atom": 10, "magnetic_order": "none"}, "run_times": {"this_property": ["r²SCAN single point with band energies, 4 runs (12 atoms, 81 k-points): from 13 s (bands at 29 k-points) to 19 s (bands at 56 k-points) on 4 vCPUs (Intel Xeon), summing to 62 s.", "r²SCAN single point with band energies, 2 runs (12 atoms, 81 k-points, bands at 320 k-points): 12 to 15 s each on 16 vCPUs.", "BoltzTraP2, band interpolation and Boltzmann transport (12 atoms, 3 bands, 142 irreducible k-points): 7 s on 4 vCPUs (AMD EPYC).", "Together these used 12 vCPU-minutes."]}}